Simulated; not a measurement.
{"formula": "BiCuNiO4", "space_group": "Imma", "property": "plasma frequency and Fermi velocity", "method": {"name": "r²SCAN+U (U = 3 eV on Cu and 2.4 eV on Ni)", "program": "The DFT code and BoltzTraP2 26.3.1", "known_error": "In our tests on 28 metals, its plasma frequencies missed the measured ones by 13% in the median and were mostly too high, most of all in the magnets Fe and FeSn, at 1.7 and 2.6 times the measured."}, "notes": ["BoltzTraP2 interpolated the bands from 280 irreducible k-points. The sums over the Fermi surface are at 300 K, without spin–orbit coupling. The plasma frequency is Drude's, unscreened. All electrons are taken to have one mean free path λ, which isn't calculated. Correlations that make electrons heavier are left out.", "These figures depend on the U, and this method can leave a real Mott insulator metallic.", "These are the figures of the magnetic order that is given, and can change much with that order.", "The remaining notes are on the crystal's structure and ground state.", "r²SCAN+U can choose the wrong magnetic order, or give one to a crystal that really has none."], "caution": "Some of these results are doubtful; see the notes after them.", "values": {"plasma_frequency_eV": 0.47, "rms_fermi_velocity_1e5_m_per_s": 1.3, "resistivity_times_mean_free_path_1e-16_ohm_m2": 384, "lowest_plasma_frequency_eV": 0.32, "highest_plasma_frequency_eV": 0.56, "resistivity_times_mean_free_path_along_best_axis_1e-16_ohm_m2": 313, "resistivity_times_mean_free_path_along_worst_axis_1e-16_ohm_m2": 666}, "structure": {"cell": {"a": 6.06, "b": 6.543, "c": 8.68}, "sites": [["Bi", "4a", 0, 0, 0], ["Cu", "4e", 0, 0.25, 0.6462], ["Ni", "4c", 0.25, 0.25, 0.25], ["O", "8h", 0, 0.0291, 0.2408], ["O", "8i", 0.2385, 0.25, 0.0077]], "relaxed_in": "r²SCAN+U (U = 3 eV on Cu and 2.4 eV on Ni)", "starting_structure": "a calculated one from the Alexandria database"}, "ground_state": {"method": "r²SCAN+U", "program": "dft", "energy_above_hull_meV_per_atom": 137, "magnetic_order": "antiferromagnetic"}, "notes_on_the_results": {"notes": ["The plasma frequency is 0.56 eV along c, 0.50 along a and 0.32 along b, with a root mean square of 0.47. On their own k-mesh, these sums have 0.062 states per eV and atom at the Fermi level.", "The resistivity times λ is 313 × 10⁻¹⁶ Ω m² along c, 320 along a and 666 along b, with a harmonic mean of 384.", "In this method it has few carriers, whose number rests on a slight overlap of the bands, so these figures are only rough.", "The remaining notes are on the crystal's structure and ground state.", "The crystal comes out as a metal with its U, which suits insulators: a U favours moments, and an order of charges or orbitals that would open a gap can be missed.", "Spin–orbit coupling takes the ground state's density of states at the Fermi level from 0.08 to 0.03 per eV per atom."]}, "run_times": {"this_property": ["r²SCAN+U single point with band energies, 5 runs (28 atoms, 256 k-points, spin-polarised): from 50 s (bands at 54 k-points) to 2.7 min (bands at 320 k-points) on 16 vCPUs (AMD EPYC), summing to 9.3 min.", "BoltzTraP2, band interpolation and Boltzmann transport, 3 runs (28 atoms, 16 bands): from 3 s (54 irreducible k-points) to 4 s (280 irreducible k-points) on 4 vCPUs (Intel Xeon), summing to 11 s.", "Together these used 2.5 vCPU-hours."]}}